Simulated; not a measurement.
{"formula": "HfCo4Rh", "space_group": "F-43m", "property": "orbital make-up of the electronic states", "method": {"name": "r²SCAN, with Löwdin's projections of the states", "program": "our DFT code", "known_error": "In our tests on 61 crystals, our DFT code and VASP agreed within 0.05 eV on a centre and 1 point on a share nine times in ten, but another choice of orbitals often changes a share by 10 to 60% of itself, and typically moves a centre by 0.1 eV, or by 0.3 for an early metal's d and 0.7 for a metal's p."}, "notes": ["Our DFT code projects the states on free atoms' orbitals, made orthogonal by Löwdin's method, and our own script averages over energy, so counts and shares are approximate.", "A shell's centre is the mean energy of the middle 80% of its filled states, over all its element's atoms, and its marks are the means around their 10% and 90% points. Its count includes its share of the bonds, so a formally empty shell has one too.", "Energies are from the Fermi level, and states are counted down to −12 eV, or −17 for Hf 5d. A shell may have gaps between its marks, so its centre is a mean and needn't be a level. Weight in a distant band can pull a mark far out, and the centre too.", "Densities of states are of both spins, and are converged to about 5%, except beside narrow peaks and in dips. Those at the Fermi level are averaged over about 0.1 eV, so beside a steep edge they take in its tail.", "The rest of the states lies in shells that aren't named, such as most elements' outer s, or in no orbital, as between the atoms. Most metals' empty p shells aren't projected on, so their neighbours' counts and shares take in part of that weight.", "These states are calculated without spin–orbit coupling, which would split Hf 5d.", "The remaining notes are on the crystal's structure and ground state.", "r²SCAN puts the magnetic metals Cr, Fe and Co too low in energy beside many of their compounds, so one that has been made can seem unstable, most of all where that element is among its competing phases.", "The magnetic orders were compared without spin–orbit coupling, which is strong on Rh, and can change which is lowest.", "r²SCAN can give a metal moments that are too large, or that the real one lacks, and can choose the wrong order."], "values": {"filled_shells": {"Hf 5d": {"electrons_per_atom": 3.2, "centre_eV": -2.94, "lower_mark_eV": -5.5, "upper_mark_eV": -0.5}, "Co 3d": {"electrons_per_atom": 7.7, "centre_eV": -3.01, "lower_mark_eV": -4.9, "upper_mark_eV": -1.0}, "Rh 4d": {"electrons_per_atom": 8.3, "centre_eV": -2.81, "lower_mark_eV": -4.9, "upper_mark_eV": -1.0}}, "states_at_the_fermi_level_per_eV_per_atom": 0.72, "mean_states_per_eV_per_atom_in_ranges_from_the_fermi_level": {"−1.5 to 0 eV": 0.85, "−0.3 to 0 eV": 0.69, "0 to 0.3 eV": 1.28, "0 to 1.5 eV": 1.02}, "shares_at_the_fermi_level_percent": {"Co 3d": 66, "Hf 5d": 15, "Rh 4d": 9, "the rest": 9}, "states_at_the_fermi_level_per_eV_per_atom_of_its_element": {"Hf 5d": 0.66, "Co 3d": 0.71, "Rh 4d": 0.38}}, "structure": {"cell": {"a": 6.742}, "sites": [["Hf", "4a", 0, 0, 0], ["Co", "16e", 0.6253, 0.6253, 0.6253], ["Rh", "4c", 0.25, 0.25, 0.25]], "relaxed_in": "r²SCAN", "starting_structure": "a calculated one from the Alexandria database"}, "ground_state": {"method": "r²SCAN", "program": "our DFT code", "energy_above_hull_meV_per_atom": 53, "magnetic_order": "ferromagnetic"}, "notes_on_the_results": {"notes": ["Within 1.5 eV of the Fermi level the density of states, per eV and atom and averaged over about 0.1 eV, is highest (1.67) at +0.35 eV. It stays above half of that from +0.03 to +1.08 eV. Within 1.5 eV of the Fermi level it is lowest (0.42) at +1.45 eV."]}, "run_times": {"this_property": ["Our DFT code, r²SCAN single point with density of states (6 atoms, 9×9×9 k-mesh, 17×17×17 k-mesh for the density of states, spin-polarised): 99 s on 4 vCPUs (AMD EPYC)."]}}